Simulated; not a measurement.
{"formula": "Ag3Au4", "space_group": "I4/mmm", "property": "orbital make-up of the electronic states", "method": {"name": "r²SCAN, with Löwdin's projections of the states", "program": "our DFT code", "known_error": "In our tests on 61 crystals, our DFT code and VASP agreed within 0.05 eV on a centre and 1 point on a share nine times in ten, but another choice of orbitals often changes a share by 10 to 60% of itself, and typically moves a centre by 0.1 eV, or by 0.3 for an early metal's d and 0.7 for a metal's p."}, "notes": ["Our DFT code projects the states on free atoms' orbitals, made orthogonal by Löwdin's method, and our own script averages over energy, so counts and shares are approximate.", "A shell's centre is the mean energy of the middle 80% of its filled states, over all its element's atoms, and its marks are the means around their 10% and 90% points. Its count includes its share of the bonds, so a formally empty shell has one too.", "Energies are from the Fermi level, and states are counted down to −12 eV. A shell may have gaps between its marks, so its centre is a mean and needn't be a level. Weight in a distant band can pull a mark far out, and the centre too.", "Densities of states are of both spins, and are converged to about 5%, except beside narrow peaks and in dips. Those at the Fermi level are averaged over about 0.1 eV, so beside a steep edge they take in its tail.", "These states are calculated without spin–orbit coupling, which would split Au 5d."], "caution": "Some of these results are doubtful; see the notes after them.", "structure": {"cell": {"a": 3.468, "c": 20.497}, "sites": [["Ag", "2a", 0, 0, 0], ["Ag", "4e", 0, 0, 0.2859], ["Au", "4e", 0, 0, 0.1433], ["Au", "4e", 0, 0, 0.4287]], "relaxed_in": "r²SCAN", "starting_structure": "a calculated one from the Alexandria database"}, "values": {"filled_shells": {"Ag 4d": {"electrons_per_atom": 9.9, "centre_eV": -4.64, "lower_mark_eV": -6.2, "upper_mark_eV": -3.0}, "Au 5d": {"electrons_per_atom": 9.8, "centre_eV": -4.24, "lower_mark_eV": -6.2, "upper_mark_eV": -2.5}}, "states_at_the_fermi_level_per_eV_per_atom": 0.25, "mean_states_per_eV_per_atom_in_ranges_from_the_fermi_level": {"−1.5 to 0 eV": 0.24, "−0.3 to 0 eV": 0.25, "0 to 0.3 eV": 0.25, "0 to 1.5 eV": 0.26}, "shares_at_the_fermi_level_percent": {"Au 5d": 15, "Ag 4d": 8, "the rest": 76}, "states_at_the_fermi_level_per_eV_per_atom_of_its_element": {"Ag 4d": 0.048, "Au 5d": 0.068}}, "ground_state": {"method": "r²SCAN", "program": "our DFT code", "energy_above_hull_meV_per_atom": 43, "magnetic_order": "none"}, "notes_on_the_results": {"notes": ["Within 1.5 eV of the Fermi level the density of states, per eV and atom and averaged over about 0.1 eV, is highest (0.27) at +0.45 eV. Within 1.5 eV of the Fermi level it is lowest (0.23) at the lower end of that range.", "The rest of the states lies in shells that aren't named, such as most elements' outer s, or in no orbital, as between the atoms. At the Fermi level it is so large that the named shells are a poor description. Most metals' empty p shells aren't projected on, so their neighbours' counts and shares take in part of that weight.", "The remaining notes are on the crystal's structure and ground state.", "Another structure of this formula, one from Alexandria in space group Immm, lies 41 meV per atom below the crystal."]}, "run_times": {"this_property": ["Our DFT code, r²SCAN single point with density of states (7 atoms, 10×10×10 k-mesh, 19×19×19 k-mesh for the density of states): 21 s on 16 vCPUs (AMD EPYC)."]}}